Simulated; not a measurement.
{"formula": "Ba8As3NI4", "space_group": "R-3m", "property": "electric field gradients and quadrupole couplings", "method": {"name": "r²SCAN+rVV10", "program": "dft", "known_error": "In our tests on 74 crystals, 83 quadrupole couplings of various elements lay typically 10% from the measured ones, and within 25% four times in five, though small ones can be far off."}, "notes": ["The gradients are for atoms at rest. Vzz is the tensor's principal value of largest size. A coupling is the size of eQVzz/h, for the isotope's tabulated quadrupole moment Q (Stone, IAEA, INDC(NDS)-0833, 2021). A site's number counts its element's sites in the structure's order.", "Spin–orbit coupling is left out, which can move the gradients at and beside I. In our tests it moved some heavy elements' by next to nothing, and Bi's in Bi₂Se₃ by over half.", "The remaining notes are on the crystal's structure and ground state.", "The gap in r²SCAN+rVV10 is typically 20 to 30% too narrow, by our tests."], "caution": "Some of these results are doubtful; see the notes after them.", "values": {"sites": {"Ba1": {"Vzz_1e21_V_per_m2": 1.77, "asymmetry": 0.0, "isotope": "137Ba", "quadrupole_coupling_size_MHz": 10.1, "highest_NQR_line_MHz": 5.04}, "Ba2": {"Vzz_1e21_V_per_m2": 3.03, "asymmetry": 0.93, "isotope": "137Ba", "quadrupole_coupling_size_MHz": 17.3, "highest_NQR_line_MHz": 9.81}, "As": {"Vzz_1e21_V_per_m2": 3.0, "asymmetry": 0.92, "isotope": "75As", "quadrupole_coupling_size_MHz": 22.6, "highest_NQR_line_MHz": 12.8}, "N": {"Vzz_1e21_V_per_m2": 0.61, "asymmetry": 0.0, "isotope": "14N", "quadrupole_coupling_size_MHz": 0.301, "highest_NQR_line_MHz": 0.226}, "I1": {"Vzz_1e21_V_per_m2": 0.178, "asymmetry": 0.0, "Vzz_axis": "along c", "isotope": "127I", "quadrupole_coupling_size_MHz": 2.96, "highest_NQR_line_MHz": 0.888}, "I2": {"Vzz_1e21_V_per_m2": 5.59, "asymmetry": 0.94, "Vzz_axis": "at 77° to its shortest bond (to Ba)", "isotope": "127I", "quadrupole_coupling_size_MHz": 93.0, "highest_NQR_line_MHz": 24.8}}}, "structure": {"cell": {"a": 9.305, "c": 24.858}, "sites": [["Ba", "6c", 0, 0, 0.2358], ["Ba", "18h", 0.1533, 0.8467, 0.5641], ["As", "9d", 0.5, 0, 0.5], ["N", "3b", 0, 0, 0.5], ["I", "3a", 0, 0, 0], ["I", "9e", 0.5, 0, 0]], "relaxed_in": "r²SCAN+rVV10", "starting_structure": "a calculated one from the Alexandria database"}, "ground_state": {"method": "r²SCAN+rVV10", "program": "dft", "energy_above_hull_meV_per_atom": 41, "magnetic_order": "none"}, "notes_on_the_results": {"notes": ["By Löwdin's projections, I1's p orbital along the axis of Vzz holds 1.79 electrons, and the two across it 1.81 each on average; I2's p orbital along the axis of Vzz holds 1.74 electrons, and the two across it 1.79 each on average. These counts move charge from anions to cations, so they compare only between sites with like neighbours, and to about 0.03 electron. In our tests an imbalance of under 0.2 electron followed the gradient poorly.", "Where the asymmetry is near 1, Vzz's sign and axis say little."]}, "run_times": {"this_property": ["r²SCAN+rVV10 single point with electric field gradients (16 atoms, 4×4×4 k-mesh): 23 s on 4 vCPUs (AMD EPYC).", "r²SCAN+rVV10 single point (16 atoms, 4×4×4 k-mesh): 29 s on 4 vCPUs (AMD EPYC).", "Together these used 3.5 vCPU-minutes."]}}